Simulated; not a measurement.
{"formula": "BN", "space_group": "P6_3/mmc", "property": "point defect", "of": {"defect": "interstitial B"}, "method": {"name": "r²SCAN+rVV10 supercell at one k-point, searched from several starting structures in PBEsol, corrected for its size, and set against HSE06's band edges", "program": "VASP 6.6.1, with our DFT code for the band edges and the permittivity, and pydefect 0.10.1 for the correction", "known_error": "This sort of defect wasn't checked systematically, but donors' levels deeper than 0.1 eV were 0.4 eV from measured ones on average, and anion vacancies' 0.6 eV; formation energies were 0.5 eV off for Schottky and Frenkel pairs, nearly all in halides, and a like calculation of neutral oxygen vacancies was 0.8 eV off."}, "notes": ["Each charge's spin was chosen in PBEsol, at a k-point that splits degenerate levels, so a higher one may be the true one. Only the nearest neighbours are listed, so longer bonds may be left out.", "The remaining notes are on the crystal's structure and ground state.", "The gap in r²SCAN+rVV10 is typically 20 to 30% too narrow, by our tests."], "caution": "Some of these results are doubtful; see the notes after them.", "values": {"stable_charges": null, "transition_levels": null, "formation_energy_with_fermi_level_at_valence_band_top_eV": null, "formation_energy_with_fermi_level_in_mid_gap_eV": null}, "structure": {"cell": {"a": 2.499, "c": 7.006}, "sites": [["B", "2c", "1/3", "2/3", 0.25], ["N", "2b", 0, 0, 0.25]], "relaxed_in": "r²SCAN+rVV10", "starting_structure": "a calculated one from the Materials Project"}, "ground_state": {"method": "r²SCAN+rVV10", "program": "our DFT code", "energy_above_hull_meV_per_atom": 14, "magnetic_order": "none"}, "notes_on_the_results": {"notes": ["Charges from +3 to +1 were calculated, in a supercell of 80 atoms whose images lie 9.6 Å apart. There, at one mean-value k-point, away from Γ, VASP relaxed three defect structures with PBEsol, and then, with r²SCAN+rVV10, the best at each charge that the defect held. A relaxation stops, often at its first step in the second functional, once it is predicted to gain under 4 meV more in the first or 8 meV in the second, and that gain is counted. One that runs out of steps may have up to 50 meV left. The size correction (after Kumagai and Oba) uses a static permittivity of 2.6 to 6.0 by axis.", "The band edges are HSE06's, by our DFT code, 4.8 eV apart. Aligned by the mean electrostatic potential, HSE06's valence-band top lies 0.51 eV below r²SCAN+rVV10's, and its conduction-band bottom 0.26 eV above r²SCAN+rVV10's, whose gap is 3.99 eV with the supercell's settings. Unless it is said below, a deep level stays put while those edges move, so its depth changes by that edge's shift.", "The defect's levels aren't settled, since at a charge of +1 the whole cell rearranged. Started from the same rearrangement, the perfect supercell falls by 0.49 eV in PBEsol, so at the search's rough settings the crystal itself isn't stable.", "The study goes on without counting those runs of the defect, so none of the numbers below is settled. That leaves no calculated state at a charge of +1, though one there may be stable. It may lie far lower, so any formation energy below may be far too high, and any charge beyond those that were calculated is a guess. As the Fermi level rises through the gap, the defect's charge goes from +2 to +1, then 0. (+2/+1) isn't settled: at a charge of +1, a state that holds its electron may be missing. (+1/0) isn't settled: at a charge of +1, a state that holds its electron may be missing. It isn't known whether the defect can turn negative.", "At a charge of +2, with one unpaired electron and 39% of the atoms' spin on one B, it has 3 N at 1.73 Å and 4 B at 1.93 to 2.00 Å.", "Formation energy, not settled: 9.24 eV with the Fermi level in mid-gap (4.48 eV at the valence-band top and 13.51 eV or less at the conduction-band bottom), under the conditions of growth that favour the defect most, with a chemical potential, counted from the element at 0 K, of 0.00 eV for B, in equilibrium with elemental B. Under the conditions that favour it least, it costs 1.76 eV more.", "At a charge of +1 at least one starting structure didn't settle, or rearranged the whole cell, and is left out.", "These further numbers aren't settled. A state at a charge of +1 isn't counted, since the whole cell rearranged. If it is counted, then by r²SCAN+rVV10's own states, at +3, +2 and +1, (+2/+1) lies 0.57 eV inside the valence band, and the charge is +1 throughout the gap. A rearranged cell's energy may include the 0.49 eV that the perfect supercell gains too. The formation energy in mid-gap is then 6.29 eV, under the conditions of growth that favour the defect most.", "The remaining notes are on the crystal's structure and ground state.", "The crystal lies 14 meV per atom above another structure of this formula, a measured one (COD 9008997) in space group P6_3/mmc too but with its atoms arranged differently."]}, "run_times": {"this_property": ["Our DFT code, r²SCAN single point, 2 runs (4 atoms): 4 s (324 k-points) and 4 s (1,350 k-points) on 4 vCPUs (AMD EPYC).", "Our DFT code, r²SCAN single point with band energies, 4 runs (4 atoms): from 4 s (324 k-points, bands at 154 k-points) to 4 s (576 k-points, bands at 4 k-points) on 4 vCPUs (AMD EPYC), summing to 16 s.", "Our DFT code, HSE06 single point with band energies (4 atoms, 192 k-points, bands at 3 k-points): 6 s on 16 vCPUs (AMD EPYC).", "Our DFT code, r²SCAN DFPT Γ-point phonons, permittivity and Born charges with their ground state (4 atoms, 324 k-points, 324-point k-mesh for the density and further k-points of its own for the field's response): 9 s on 4 vCPUs (AMD EPYC).", "pydefect, finite-size charge corrections, 6 runs: 2 s each on 4 vCPUs (AMD EPYC), summing to 12 s.", "Its runs, timed or not, include those on the perfect crystal, and any on an element, but not those behind its hull of competing phases."]}}